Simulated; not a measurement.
{"reaction": "Pd(PF3)3 → Pd(PF3)2 + PF3", "what": "Loss of PF3 from tris(trifluorophosphine)palladium as a neutral molecule, in the gas", "ligands": {"PF3": "trifluorophosphine"}, "about": "Each species is calculated as one uncharged molecule in vacuum, in its lowest form found, whatever its form in a real solid, liquid or vapour. Molecules are chosen to fill series, and some have never been made.", "series": ["Loss of PF3 from M(PF3)3 as a neutral molecule, in the gas", "Loss of L from PdL3 as a neutral molecule, in the gas", "Loss of PF3 from Pd(PF3)ₙ as a neutral molecule, in the gas"], "method": {"program": "The DFT code, in Gaussian basis sets, with all electrons and scalar relativity (X2C).", "structures": "Shapes, conformers and spins were searched with the learned potential OrbMol-v2. The lowest few of each spin were then relaxed in PBE0-D3(BJ), which also gave the harmonic vibrations. That used x2c-TZVPPall on C and H, and the energies' basis on other atoms.", "energies": "Single points on those structures, each with a search for lower electronic states, in x2c-TZVPPall (quadruple zeta from K on) with added diffuse functions, and with no counterpoise correction. Open shells are unrestricted, and so is a singlet where that lowers it. Each species has the spin that is lowest in ωB97M-V, which is the main method. ωB97M(2) is a double hybrid.", "CCSD(T)": "On restricted Hartree–Fock orbitals, in x2c-TZVPPall, plus MP2's change on going to x2c-QZVPPall with added diffuse functions. Hf to Hg instead have cc-pwCVTZ-PP and cc-pwCVQZ-PP, with core potentials. The valence is correlated, with any shells just under it, and the rest is frozen. It isn't extrapolated to a complete basis.", "thermal_terms": "An ideal gas at 1 bar, of rigid rotors with PBE0-D3(BJ)'s unscaled harmonic vibrations. The entropy of modes under about 100 cm⁻¹ is damped by Grimme's formula. Only one conformer counts, so entropies and free energies of floppy molecules are rough. All the methods share these terms, and the spin–orbit shift.", "charges_and_bond_orders": "Intrinsic charges and spin populations come from the DFT code's own form of intrinsic atomic orbitals, and bond orders are Wiberg–Mayer indices in similar orbitals.", "spin_orbit_coupling": "Its shift is that of self-consistent two-component PBE0, in a triple-zeta basis with spin–orbit core potentials on heavy atoms. A light degenerate radical has its first-order lowering instead, and a free F, Cl or Br atom has its hydride's shift plus that lowering (an atom's from the DFT code's built-in PBE atom)."}, "check_against_measurements": "This reaction counts as unchecked, as the check had too few cases like it. On 25 measured binding enthalpies of neutral ligands (mostly CO on transition metals, and amines and ethers on group 13), ωB97M-V is off by a mean of 13 kJ/mol (12%), and misses the marks that were set beforehand.", "check_of_the_search": "Of 139 random reactions that were searched again, with 2.5 times the effort and other random starts, 0 of 263 species and 2 of 32 saddles came out over 4 kJ/mol lower. The largest fall in a barrier was 41 kJ/mol (13%). The reaction enthalpies moved by a mean of 0.1 kJ/mol (0.04%). That leaves out 1 whose repeat hadn't ended.", "products_less_reactants": {"enthalpy_at_298_K_kJ_per_mol": {"ωB97M-V": 91.6, "PBE0-D3(BJ)": 101.3, "r²SCAN-D4": 109.3, "ωB97M(2)": 102.1, "CCSD(T)": 95.2}, "agreement": "The 5 values agree on its sign. They span 18 kJ/mol, or 19% of ωB97M-V's.", "its_parts_kJ_per_mol": {"ωB97M-V electronic energy": 97.2, "spin–orbit shift": 0.2, "PBE0-D3(BJ) zero-point energy": -4.1, "heating to 298 K": -1.7}, "PBE0-D3(BJ)_entropy_at_298_K_J_per_mol_K": 168, "ωB97M-V_Gibbs_energy_at_1_bar_kJ_per_mol": {"298 K": 41, "500 K": 5, "700 K": -32}, "D3(BJ)_dispersion's_part_of_PBE0's_value_kJ_per_mol": 13.8}, "the_broken_bond_in_PBE0-D3(BJ)": {"ligand": "PF3", "distances_Å": {"Pd–P": 2.248}, "bond_order": 0.54, "relaxed_force_constant_N_per_m": 145, "ligand's_intrinsic_charge_e": 0.01, "ligand's_Bader_charge_e": 0.05, "electronic_energy_to_part_the_unrelaxed_fragments_kJ_per_mol": 130, "their_relaxation_afterwards_kJ_per_mol": {"the rest": -23, "the ligand": -1}}, "ceilings_on_the_rate": {"method": "A rough ceiling, as no path was searched: the equilibrium constant, times the rate at which the two products would rejoin if every collision of hard spheres 5 Å across did so, and at most kT/h. A barrier to rejoining, a change of spin or the need to line up makes the real rate lower, perhaps by powers of ten. It's the forward rate alone, in the high-pressure limit, so a small molecule at a reactor's pressure can be far slower, and a surface far faster. The rates aren't checked against measurements, and an error of 10 kJ/mol changes one 8-fold at 300 °C. The methods share their entropies, whose error can be tenfold too, and isn't in the spread.", "200 °C": {"log10_of_the_rate_per_s": {"ωB97M-V": 8.6, "PBE0-D3(BJ)": 7.5, "r²SCAN-D4": 6.7, "ωB97M(2)": 7.5, "CCSD(T)": 8.2}, "spread_across_methods_in_powers_of_ten": 1.9, "in_ωB97M-V": {"set_by": "the products' parting", "ΔH_kJ_per_mol": 89, "log10_of_the_prefactor_of_exp(−ΔH/RT)_per_s": 18.4}}, "300 °C": {"log10_of_the_rate_per_s": {"ωB97M-V": 10.4, "PBE0-D3(BJ)": 9.5, "r²SCAN-D4": 8.8, "ωB97M(2)": 9.5, "CCSD(T)": 10.1}, "spread_across_methods_in_powers_of_ten": 1.6, "in_ωB97M-V": {"set_by": "the products' parting", "ΔH_kJ_per_mol": 87, "log10_of_the_prefactor_of_exp(−ΔH/RT)_per_s": 18.4}}, "400 °C": {"log10_of_the_rate_per_s": {"ωB97M-V": 11.7, "PBE0-D3(BJ)": 10.9, "r²SCAN-D4": 10.3, "ωB97M(2)": 10.9, "CCSD(T)": 11.4}, "spread_across_methods_in_powers_of_ten": 1.4, "in_ωB97M-V": {"set_by": "the products' parting", "ΔH_kJ_per_mol": 86, "log10_of_the_prefactor_of_exp(−ΔH/RT)_per_s": 18.3}}}, "species": [{"species": "Pd(PF3)3", "name": "tris(trifluorophosphine)palladium", "formula": "F9P3Pd", "spin": "singlet", "starts_relaxed": {"by the learned potential": 16, "by DFT, until clearly higher": 3}, "in_PBE0-D3(BJ)": {"bonds_to_the_centre": [{"ligand": "PF3", "count": 3, "distances_Å": {"Pd–P": 2.248}, "bond_order": 0.54, "relaxed_force_constant_N_per_m": 145, "ligand's_intrinsic_charge_e": 0.01}], "angles_degrees": {"P–Pd–P": [120]}, "centre's_charge_e": {"intrinsic": -0.03, "Bader": -0.14}, "dipole_moment_D": 0.0, "highest_filled_level_eV": -7.87, "orbital_gap_eV": 5.34, "zero_point_energy_kJ_per_mol": 79.6, "entropy_at_298_K_J_per_mol_K": 562, "strongest_harmonic_infrared_bands_[cm⁻¹,km/mol]": [[234, 14], [361, 43], [490, 387], [858, 1060], [887, 1234]], "atoms_Å": "Pd 0.000 0.000 0.000; F 1.539 -1.695 2.453; P 1.719 -0.957 1.086; F 2.904 -0.030 1.503; F 2.532 -2.077 0.362; F -2.098 0.935 2.350; P -2.010 0.171 0.991; F -2.732 -1.149 1.407; F -3.229 0.860 0.293; F -0.578 0.156 -3.223; P 0.287 0.784 -2.086; F 1.667 0.725 -2.820; F -0.018 2.292 -2.353"}}, {"species": "Pd(PF3)2", "name": "bis(trifluorophosphine)palladium", "formula": "F6P2Pd", "spin": "singlet", "starts_relaxed": {"by the learned potential": 16, "by DFT, until clearly higher": 1}, "in_PBE0-D3(BJ)": {"bonds_to_the_centre": [{"ligand": "PF3", "count": 2, "distances_Å": {"Pd–P": 2.209}, "bond_order": 0.67, "relaxed_force_constant_N_per_m": 163, "ligand's_intrinsic_charge_e": 0.09}], "angles_degrees": {"P–Pd–P": [145]}, "centre's_charge_e": {"intrinsic": -0.17, "Bader": -0.12}, "dipole_moment_D": 1.1, "highest_filled_level_eV": -7.28, "orbital_gap_eV": 5.36, "zero_point_energy_kJ_per_mol": 53.0, "entropy_at_298_K_J_per_mol_K": 457, "strongest_harmonic_infrared_bands_[cm⁻¹,km/mol]": [[251, 22], [487, 295], [859, 923], [882, 462], [920, 137]], "atoms_Å": "Pd 0.000 0.000 0.000; F 1.468 1.266 -2.671; P 1.255 1.423 -1.131; F 0.759 2.902 -1.136; F 2.739 1.699 -0.726; F -2.973 -1.202 0.821; P -1.829 -0.215 1.220; F -1.739 -0.577 2.738; F -2.700 1.071 1.360"}}, {"species": "PF3", "name": "phosphorus trifluoride", "formula": "F3P", "smiles": "FP(F)F", "spin": "singlet"}], "run_times": ["search over shapes, conformers and spins, with the learned potential OrbMol-v2, 3 runs (4 to 13 atoms): 13 to 37 s each on 4 vCPUs (AMD EPYC).", "PBE0-D3(BJ) relaxations and vibrations, in the DFT code, 2 runs (9 to 13 atoms): 332 to 1,280 s each on 8 vCPUs (AMD EPYC).", "single points in four functionals, with PBE0's charges and bond orders, in the DFT code, 2 runs (9 to 13 atoms): 99 to 153 s each on 8 vCPUs (AMD EPYC).", "PBE0-D3(BJ) relaxations and vibrations, in the DFT code (4 atoms): 23 s on 4 vCPUs (AMD EPYC).", "single points in four functionals, with PBE0's charges and bond orders, in the DFT code (4 atoms): 13 s on 4 vCPUs (AMD EPYC).", "PBE0 single points without and with spin–orbit coupling, in the DFT code (13 atoms): 75 s on 8 vCPUs (Intel Xeon).", "CCSD(T) in a triple-zeta basis, and MP2 in a quadruple-zeta one, in the DFT code (13 atoms): 35 s on one H200.", "PBE0 single points without and with spin–orbit coupling, in the DFT code, 2 runs (4 to 9 atoms): 4 to 21 s each on 4 vCPUs (AMD EPYC).", "CCSD(T) in a triple-zeta basis, and MP2 in a quadruple-zeta one, in the DFT code (9 atoms): 240 s on 16 vCPUs (AMD EPYC).", "CCSD(T) in a triple-zeta basis, and MP2 in a quadruple-zeta one, in the DFT code (4 atoms): 8 s on 4 vCPUs (AMD EPYC).", "PBE0-D3(BJ) single points of the two unrelaxed fragments, in the DFT code (9 atoms): 19 s on 8 vCPUs (AMD EPYC)."]}